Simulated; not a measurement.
{"formula": "Ca5InAl5", "space_group": "P-6m2", "property": "Bader charges", "method": {"name": "r²SCAN, with Bader's analysis of the density", "program": "our DFT code", "known_error": "In our tests on over 100 crystals, our DFT code's and VASP's mean charges of an element differed by 0.01 e in the median, and by about 0.3 e at most, in perchlorates, where our DFT code's match a calculation with all the electrons."}, "notes": ["Sites are numbered by element in the order of the structure's list, and are given only where an element's atoms differ by 0.05 e or more.", "A Bader charge is not an oxidation state: in a salt it's usually smaller, and in an alloy it also counts how the atoms share the space.", "Our own script averages the atoms' charges, and gives any maximum of the density on a bond between two like atoms of a non-metal or metalloid to those atoms.", "Electrons between the atoms, as in an electride, count as an atom's unless the density has a maximum there."], "structure": {"cell": {"a": 5.588, "c": 10.358}, "sites": [["Ca", "1a", 0, 0, 0], ["Ca", "2h", "1/3", "2/3", 0.3272], ["Ca", "2i", "2/3", "1/3", 0.1881], ["In", "1c", "1/3", "2/3", 0], ["Al", "2g", 0, 0, 0.2944], ["Al", "3k", 0.8294, 0.1706, 0.5]], "relaxed_in": "r²SCAN", "starting_structure": "a calculated one, made by putting other elements into a structure from the Materials Project or the Crystallography Open Database and relaxing it with the learned potential PET-OMat"}, "values": {"mean_charges_e": {"Ca": 1.28, "In": -2.25, "Al": -0.83}, "charges_of_unlike_sites_e": {"Al1": -1.21, "Al2": -0.57}, "mean_basin_volumes_Å3": {"Ca": 16.4, "In": 57.4, "Al": 28.2}}, "ground_state": {"method": "r²SCAN", "program": "our DFT code", "energy_above_hull_meV_per_atom": 11, "magnetic_order": "none"}, "run_times": {"this_property": ["Our DFT code, r²SCAN single point with Bader charges (11 atoms, 405 k-points): 26 s on 4 vCPUs (AMD EPYC)."]}}